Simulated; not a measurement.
{"formula": "Ba2MnN3", "space_group": "Cmce", "property": "magnetic ground state among collinear orders", "method": {"name": "r²SCAN", "program": "dft", "known_error": "On insulators without a U in our tests, it told rightly whether a magnet has a net moment or is an antiferromagnet in 124 of 135, missed measured ordered moments by 0.4 μB on average, and gave an order to 9 of 22 that really have none. Its competing phases and elements may have used any of our builds. Put on one zero, their energies agreed within 0.13 meV per atom in nine of ten, but about one magnetic run in fifty ended in another state."}, "notes": ["The moments are spins alone, and a site's is that within a sphere whose radius is about 0.4 of its atom's shortest bond.", "A label such as N2 counts that element's sites, in the structure's order."], "caution": "Some of these results are doubtful; see the notes after them.", "structure": {"cell": {"a": 5.773, "b": 11.524, "c": 12.835}, "sites": [["Ba", "8f", 0, 0.0592, 0.1442], ["Ba", "8f", 0, 0.141, 0.5793], ["Mn", "8f", 0, 0.2433, 0.3314], ["N", "8e", 0.25, 0.2718, 0.25], ["N", "8f", 0, 0.0963, 0.3649], ["N", "8f", 0, 0.1684, 0.9408]], "relaxed_in": "r²SCAN", "starting_structure": "a calculated one from the Alexandria database"}, "values": {"magnetic_order": "antiferromagnetic", "kind_of_order_is_decided_in_this_method": true, "net_moment_μB_per_formula_unit": 0.0, "site_moments_μB": {"Mn": [1.26, -1.26], "N2": [0.04, -0.04], "N3": [0.03, -0.03]}, "list_of_orders": [{"order": "the ground state's order (spins opposed in all of the Mn–Mn pairs at 3.56 Å, all at 5.20 Å, none at 5.78 Å and all at 6.15 Å)", "energy_meV_per_magnetic_atom": -32}, {"order": "spins opposed in all of the Mn–Mn pairs at 3.56 Å, all at 5.20 Å, none at 5.78 Å and none at 6.15 Å", "energy_meV_per_magnetic_atom": -31}, {"order": "spins opposed in all of the Mn–Mn pairs at 3.56 Å, none at 5.20 Å, none at 5.78 Å and none at 6.15 Å", "energy_meV_per_magnetic_atom": -29}, {"order": "spins opposed in all of the Mn–Mn pairs at 3.56 Å, none at 5.20 Å, none at 5.78 Å and all at 6.15 Å", "energy_meV_per_magnetic_atom": -29}, {"order": "parallel spins", "energy_meV_per_magnetic_atom": 0}]}, "ground_state": {"method": "r²SCAN", "program": "dft", "energy_above_hull_meV_per_atom": 0}, "notes_on_the_results": {"notes": ["By their coarse meshes of k-points, the list's energies can be several meV off.", "Spins are opposed in all of the Mn–Mn pairs at 3.56 Å. The spins form alternating (110) layers, 2.6 Å apart. The pairs that N bridges at over 140° are Mn–N–Mn at 3.56 Å (159°), all opposed.", "This is the lowest state found from 17 collinear starts. The list's distances and energies, per Mn, are from rougher runs with fewer k-points, on the structure relaxed from parallel spins. With the two compared states relaxed and with the full k-points, this state lies 44 meV per Mn below parallel spins. The list leaves out further states, from −15.1 up.", "Without a U, the gap in r²SCAN of a compound with moments on an open d shell can be several times too narrow."]}}